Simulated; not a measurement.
{"formula": "C2H9B3Cl2N4", "space_group": "P-1", "property": "relaxed structure and formation energy", "method": {"name": "r²SCAN+rVV10", "program": "dft", "known_error": "On molecular and organic crystals with hydrogen in our tests, none with a Hubbard U, it put 14 formation energies 0.1 eV per atom below their measured enthalpies, and made volumes 5% too small, on average. Its competing phases and elements may have used any of our builds. Put on one zero, their energies agreed within 0.13 meV per atom in nine of ten, but about one magnetic run in fifty ended in another state."}, "notes": ["The hull is built from a list of measured and predicted phases of these elements, in the same method. Most of those were relaxed by a learned potential and then loosely by DFT, which in a few left the potential's cell as it was.", "The formation energy leaves out zero-point energy, which matters with so much hydrogen, and in our tests those of compounds rich in N–H bonds lay 0.06 to 0.19 eV per atom below their measured enthalpies.", "The cohesive energy is relative to free atoms, and not to free molecules.", "An organic compound can lie far above the hull and still keep, since its bonds change only over high barriers.", "The groups are judged by their atoms' distances, and leave out bonds to metals.", "A label such as C1 counts that element's sites, in the structure's order.", "The formation energy is relative to graphite, H₂ molecules, α-rhombohedral B, N₂ molecules and Cl₂ molecules.", "Our list of phases has no other structure of this formula, so none was compared.", "In a crystal of molecules, the gap in r²SCAN+rVV10 was typically 35 to 45% narrower than by G₀W₀ in our tests."], "values": {"formation_energy_eV_per_atom": -0.642, "energy_above_hull_meV_per_atom": 137, "cohesive_energy_eV_per_atom": 4.5, "band_gap_eV": 4.47, "gap_is_direct": false, "least_direct_gap_eV": 4.58, "density_g_per_cm3": 1.52, "volume_Å3_per_atom": 10.51, "magnetic_order": "none", "covalent_groups_of_non_metals_per_formula_unit": {"C2H9B3Cl2N4": 1}, "dimensions_of_bonding": 0, "is_polar": false, "nearest_neighbours_Å": {"H–N": 1.01, "C–H": 1.09, "B–N": 1.4, "B–Cl": 1.79}, "neighbours": {"C1, C2, C3 and C4": "3 H at 1.09 to 1.10 Å and 1 N at 1.45 Å", "H1, H2, H3, H4, H5, H6, H8, H9, H11, H12, H13 and H14": "1 C at 1.09 to 1.10 Å", "H7 and H16": "1 N at 1.01 Å, facing 1 Cl at 2.43 Å (N–H···Cl 160 to 165°)", "H10, H15 and H18": "1 N at 1.01 Å, facing 1 Cl at 2.61 to 2.72 Å (N–H···Cl 154 to 161°)", "H17": "1 N at 1.01 Å, facing 1 Cl at 2.83 Å (N–H···Cl 167°)", "B1 and B6": "3 N at 1.41 to 1.45 Å", "B2, B3, B4 and B5": "2 N at 1.40 to 1.42 Å (120 to 121° apart) and 1 Cl at 1.79 to 1.80 Å", "N1 and N4": "1 B at 1.41 Å and 2 C at 1.45 Å", "N2, N3, N5, N6, N7 and N8": "1 H at 1.01 Å and 2 B at 1.40 to 1.45 Å (B–N–B 119 to 123°)", "Cl1, Cl2, Cl3 and Cl4": "1 B at 1.79 to 1.80 Å"}, "lowest_mixture_of_other_formulas": [{"formula": "NH4Cl", "space_group": "P-43m", "share_of_atoms": 0.3, "formation_energy_eV_per_atom": -0.706, "structure_is_from": "the Materials Project"}, {"formula": "BN", "space_group": "P6_3/mmc", "share_of_atoms": 0.267, "formation_energy_eV_per_atom": -1.409, "structure_is_from": "the Materials Project"}, {"formula": "CH4", "space_group": "I-43m", "share_of_atoms": 0.25, "formation_energy_eV_per_atom": -0.258, "structure_is_from": "the Materials Project"}, {"formula": "BNH3Cl3", "space_group": "Pbca", "share_of_atoms": 0.133, "formation_energy_eV_per_atom": -0.949, "structure_is_by_analogy": true}, {"formula": "C", "share_of_atoms": 0.05}], "energy_above_that_mixture_meV_per_atom": 137}, "measured": ["Measured at 173 K: a = 7.851 Å, b = 8.215 Å, c = 14.931 Å, α = 74.99°, β = 77.00° and γ = 88.77° (Rodriguez and Borek, Acta Crystallographica E, 2007; COD 2213317). The relaxed volume is 7.2% smaller. In the measured cell, the relaxed fractional coordinates put the farthest atom 0.62 Å from its measured place.", "Measured: volume 11.32 Å³/atom (173 K, diffraction)."], "structure": {"cell": {"a": 7.799, "b": 7.863, "c": 14.803, "alpha": 72.89, "beta": 76.83, "gamma": 91.53}, "sites": [["C", "2i", 0.0685, 0.2522, 0.1079], ["C", "2i", 0.1433, 0.3068, 0.935], ["C", "2i", 0.1328, 0.561, 0.5529], ["C", "2i", 0.1472, 0.6022, 0.7048], ["H", "2i", 0.0071, 0.3106, 0.9266], ["H", "2i", 0.0272, 0.6485, 0.5411], ["H", "2i", 0.0727, 0.7365, 0.8886], ["H", "2i", 0.0379, 0.6873, 0.7057], ["H", "2i", 0.079, 0.1647, 0.1781], ["H", "2i", 0.0692, 0.426, 0.5944], ["H", "2i", 0.114, 0.0298, 0.5595], ["H", "2i", 0.1313, 0.3851, 0.0981], ["H", "2i", 0.0897, 0.4636, 0.7419], ["H", "2i", 0.1872, 0.9409, 0.1959], ["H", "2i", 0.1932, 0.4428, 0.9279], ["H", "2i", 0.2084, 0.557, 0.4821], ["H", "2i", 0.2241, 0.2701, 0.8746], ["H", "2i", 0.2323, 0.6368, 0.7471], ["H", "2i", 0.2957, 0.0292, 0.891], ["H", "2i", 0.4453, 0.5734, 0.0739], ["H", "2i", 0.4384, 0.7001, 0.4168], ["H", "2i", 0.4628, 0.7737, 0.6862], ["B", "2i", 0.2233, 0.0209, 0.0411], ["B", "2i", 0.315, 0.7444, 0.1476], ["B", "2i", 0.3159, 0.1207, 0.4282], ["B", "2i", 0.3303, 0.1628, 0.5839], ["B", "2i", 0.3792, 0.7971, 0.9709], ["B", "2i", 0.4142, 0.7127, 0.562], ["N", "2i", 0.1507, 0.1862, 0.0287], ["N", "2i", 0.2326, 0.9037, 0.1359], ["N", "2i", 0.2352, 0.0972, 0.5277], ["N", "2i", 0.2436, 0.6211, 0.6059], ["N", "2i", 0.2983, 0.9569, 0.9593], ["N", "2i", 0.3859, 0.6877, 0.0649], ["N", "2i", 0.4848, 0.2137, 0.3846], ["N", "2i", 0.4985, 0.2579, 0.5401], ["Cl", "2i", 0.1988, 0.0281, 0.359], ["Cl", "2i", 0.2308, 0.1204, 0.7115], ["Cl", "2i", 0.3335, 0.6089, 0.265], ["Cl", "2i", 0.4749, 0.7285, 0.8662]], "relaxed_in": "r²SCAN+rVV10", "before_relaxation": {"source": "a measured one from the Crystallography Open Database", "space_group": "P-1", "cell": {"a": 7.851, "b": 8.215, "c": 14.931, "alpha": 74.99, "beta": 77, "gamma": 88.77}, "sites": [["C", "2i", 0.0723, 0.2575, 0.1036], ["C", "2i", 0.1506, 0.2933, 0.933], ["C", "2i", 0.1555, 0.5811, 0.5407], ["C", "2i", 0.1863, 0.5905, 0.6971], ["H", "2i", 0.0293, 0.3055, 0.9263], ["H", "2i", 0.046, 0.6412, 0.5466], ["H", "2i", 0.0501, 0.7207, 0.8985], ["H", "2i", 0.074, 0.6447, 0.7084], ["H", "2i", 0.0776, 0.1791, 0.1647], ["H", "2i", 0.1295, 0.4594, 0.5649], ["H", "2i", 0.1352, 0.0446, 0.5535], ["H", "2i", 0.1346, 0.3638, 0.0966], ["H", "2i", 0.1675, 0.4678, 0.7207], ["H", "2i", 0.1838, 0.9513, 0.1834], ["H", "2i", 0.2027, 0.4044, 0.9263], ["H", "2i", 0.2174, 0.6069, 0.4736], ["H", "2i", 0.2176, 0.2437, 0.8835], ["H", "2i", 0.2646, 0.6294, 0.7306], ["H", "2i", 0.3025, 0.0115, 0.9025], ["H", "2i", 0.419, 0.5927, 0.0747], ["H", "2i", 0.4485, 0.7316, 0.4153], ["H", "2i", 0.4942, 0.7515, 0.673], ["B", "2i", 0.225, 0.0227, 0.0398], ["B", "2i", 0.3041, 0.7572, 0.1463], ["B", "2i", 0.3073, 0.1356, 0.4293], ["B", "2i", 0.3334, 0.1488, 0.5875], ["B", "2i", 0.3739, 0.7926, 0.9741], ["B", "2i", 0.4278, 0.7204, 0.5546], ["N", "2i", 0.1539, 0.184, 0.0263], ["N", "2i", 0.2298, 0.9153, 0.1329], ["N", "2i", 0.2374, 0.0985, 0.5285], ["N", "2i", 0.2648, 0.6343, 0.5956], ["N", "2i", 0.3015, 0.952, 0.9608], ["N", "2i", 0.3748, 0.6934, 0.0665], ["N", "2i", 0.4668, 0.2245, 0.3891], ["N", "2i", 0.4947, 0.2372, 0.547], ["Cl", "2i", 0.1858, 0.0676, 0.3554], ["Cl", "2i", 0.243, 0.0967, 0.7134], ["Cl", "2i", 0.3118, 0.6303, 0.263], ["Cl", "2i", 0.4673, 0.7131, 0.8728]]}}, "notes_on_the_results": {"notes": ["DFT reaches this structure both by itself and after a learned potential has taken the relaxation's first steps. No distortion of lower symmetry was looked for, except any that an order of spins or orbitals brings, so the crystal may be unstable against one.", "Its volume ends 7% smaller than in the measured structure from which it began. The calculation leaves out thermal and zero-point expansion.", "Through their 3 N, B1 and B6 each share corners with 2 B (B–N–B 122 to 123°). Through their 2 N and 1 Cl, B2 to B5 each share corners with 2 B (B–N–B 119 to 123°). That count leaves out C.", "The strongest bonds, judged by their lengths, form separate C₂H₉B₃N₄Cl₂ groups, and the shortest contact between those is H–H at 2.38 Å. Between atoms other than H it is C–C at 3.15 Å.", "No moments survive from a start with parallel spins.", "The band gap is indirect, from the zone-boundary point k = (0, 0.5, 0) to Γ. The least direct gap lies at the zone-boundary point k = (0, 0.5, 0). Here k is in the reciprocal axes of the conventional cell."]}, "run_times": {"relaxation_and_ground_state": ["The learned potential PET-MAD, first guess at the structure, which DFT may not use (80 atoms): 38 s on 4 vCPUs (Intel Xeon).", "r²SCAN+rVV10 single point, 2 runs (80 atoms, 12 k-points, spin-polarised): 22 to 34 s each on 16 vCPUs (Intel Xeon).", "r²SCAN+rVV10 relaxation, 5 runs (80 atoms): from 19 s (12 k-points, 2 steps) to 71 s (8 k-points, 12 steps) on 16 vCPUs, summing to 3.4 min.", "r²SCAN+rVV10 single point with band energies, 3 runs (80 atoms, 18 k-points): from 33 s (bands at 15 k-points) to 1.9 min (bands at 94 k-points) on 16 vCPUs (Intel Xeon), summing to 3.3 min.", "Together these used 2.1 vCPU-hours."]}}